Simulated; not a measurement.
{"formula": "SrSi", "space_group": "Pnma", "property": "optical response and colour of a metal", "method": {"name": "r²SCAN", "program": "dft", "known_error": "In our tests on 21 metals, its reflectance near 633 nm missed the measured one by 4 percentage points in the median, but by 19 to 28 in copper, TiN and AuAl₂, and in an earlier test by 38 in VN."}, "notes": ["The spectrum is that of independent particles, without local fields or spin–orbit coupling. The free electrons' damping isn't calculated, but taken as 0.1 eV. The transitions between bands are smeared by 0.1 eV, and their lifetimes, which would smooth peaks and dips, are left out.", "A reflectance is a flat surface's at normal incidence, and the colour is that of its mirror reflection in daylight. They and ε are means over polarisations. The film is free-standing and has that mean ε, and the sunlight is AM1.5G. The sphere is far smaller than the wavelength, and a value for a range is a mean over photon energy. The dip is the lowest clear local minimum from 390 to 750 nm, and its place is only rough.", "The lowest plasmon is taken as the first energy at which ε₁ rises through zero with an ε₂ under 2, or under 5 if that zero is sharp. The strongest peak of energy loss can lie far higher. Over 8 eV ε₁ often grazes zero, so the plasmon can be many eV wide, and another zero could have counted. Its energy hasn't been tested against measurement."], "structure": {"cell": {"a": 8.908, "b": 4.047, "c": 6.119}, "sites": [["Sr", "4c", 0.181, 0.25, 0.1085], ["Si", "4c", 0.0323, 0.25, 0.6066]], "relaxed_in": "r²SCAN", "starting_structure": "a calculated one from the Alexandria database"}, "values": {"unscreened_plasma_energy_of_free_electrons_eV": 1.95, "least_unscreened_plasma_energy_over_polarisations_eV": 1.42, "polarisation_of_plasmon_and_onset": "along b", "lowest_plasmon_eV": 11.86, "interband_onset_eV": 0.34, "reflectance_percent": {"450 nm": 37, "550 nm": 42, "633 nm": 43, "650 nm": 41}, "permittivity_at_633_nm": {"ε1": 14, "ε2": 14}, "dip_in_reflectance": {"wavelength_nm": 490, "reflectance_percent": 32}, "interband_ε2": {"0.5 eV": 6.4, "0.75 eV": 10, "1 eV": 13, "1.25 eV": 8.5, "1.5 eV": 5.2, "2 eV": 15, "3 eV": 15, "5 eV": 6.6}, "colour_CIELAB": {"L*": 70, "a*": 4, "b*": 5, "C*": 6}, "sunlight_absorbed_by_an_opaque_piece_percent": 63, "daylight_through_a_10_nm_film_percent": 33, "width_of_hyperbolic_range_eV": 0.0, "absorption_of_a_small_sphere_in_water_um2_per_um3": {"400 to 700 nm": 11, "700 to 1350 nm": 5.1}, "mean_interband_ε2_from_800_to_2500_nm": 9.1}, "ground_state": {"method": "r²SCAN", "program": "dft", "energy_above_hull_meV_per_atom": 9, "magnetic_order": "none"}, "notes_on_the_results": {"notes": ["The free electrons' plasma energy is 1.95 eV (1.8 along a, 2.5 along b and 1.4 along c). The plasmon is given for light polarised along b, where the crystal conducts best. That polarisation's ε₁ first rises through zero at 0.50 eV, but with an ε₂ of 7.6 that is too damped to count as a plasmon. The lowest zero that is sharp, or has little loss, is the plasmon at 11.86 eV.", "Up to 8 eV, the mean ε₂ of the transitions between bands has local peaks of 13 at 1.0 eV, 17 at 2.1 eV and 15 at 3.0 eV. For light polarised along b, the ε₂ of the transitions between bands first reaches 1 at 0.34 eV. A clear window, in which it stays under 1 just above the plasmon, is looked for only where the plasmon lies under 5 eV.", "At 633 nm, by axis, ε is 9.0 + 10i along a, 20 + 21i along b and 14 + 11i along c. Depending on the polarisation, it reflects 37% along a, 50% along b and 40% along c, a contrast of 13 points.", "Between 0.5 and 5 eV, a small sphere of it in water absorbs with its most prominent peak at 2.40 eV, where its cross-section for each volume is 16 μm² per μm³ and ε is 3.5 + 8.1i for the polarisation that absorbs most. By 5 eV that cross-section has risen further, to 80. The sphere's plasmon needs ε₁ near −3.5 and a small ε₂.", "From 3.09 eV to 4.63 eV, ε₁ is negative for one polarisation and positive for another, and that is the widest of several such stretches. But to count as hyperbolic it has to be larger in size than ε₂ in both, and no such range is 0.05 eV wide. Within that stretch it comes nearest at 4.03 eV, where ε is 3.5 + 10i along a, −3.8 + 11i along b and 2.0 + 11i along c.", "The remaining notes are on the crystal's structure and ground state.", "The crystal lies 9 meV per atom above another structure of this formula, a measured one (COD 1538529) in space group Cmcm."]}, "run_times": {"this_property": ["r²SCAN single point with independent-particle optics (8 atoms, 288 k-points, 144-point k-mesh for the optics, 110 bands, k·p interpolation between the k-points): 1.7 min on 4 vCPUs (Intel Xeon)."]}}